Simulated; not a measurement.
{"material": "amorphous Hf₅₉Zr₄₁ oxide", "family": "amorphous high-κ oxides", "design": {"base": "Hf", "second": "Zr", "second_percent": 41, "third": null, "third_percent": 0, "fourth": null, "fourth_percent": 0, "nitrogen": 0}, "nominal_atomic_percent": {"Hf": 19.67, "O": 66.67, "Zr": 13.67}, "method": "One cell of this glass, which learned potentials quenched from the melt and DFT then relaxed. One cell's values scatter about the glass's. Springs kept the hot anions from pairing. So fast a quench leaves more disorder than a real glass has, and the composition may really crystallise or unmix. VASP then calculated the cells in r²SCAN+rVV10 at one k-point, without spin. A cell counts as relaxed if no force is over 0.15 eV/Å. A learned potential proposes how the ions follow a strain or a field, and directions in which it slides are pinned. That can leave one cell's modulus a fifth too high. The moduli are Voigt's averages, an upper bound. Neighbours are counted within 1.32 times the cation's usual distance to its three nearest anions, and their means are over the cations. The mean bond length averages each kind of bond's median. The formation energy is from the elements' crystals and molecules, whose runs had their own cutoff and k-meshes, with no correction. The electrons' responses are plain r²SCAN's. The spectrum is of independent electrons on a finer mesh, with the empty bands raised by HSE06's shift. Tauc's line is fitted where α is 30,000 to 200,000 per cm, and no gap is given where it ends well below the cells' lowest transitions. The index is at 633 nm, from ε∞ in a finite field, with that spectrum's dispersion.", "check_against_measurements": {"summary": "Against measurements on dense films and bulk glasses of oxides and oxynitrides, this method's mean error, and its root-mean-square error in a change, were: density 1% low and 5% (45 cases); Young's modulus 18% low and 21% (29 cases); index 1% high and 3% (34 cases); dielectric constant κ 3% low and 37% (76 cases); Tauc gap 13% low and 23% (31 cases, and 1 with no value). Over amorphous materials of all sorts, they were 1% high and 2% for 50 bond lengths, and 1% high and 13% for 53 coordination numbers. No formation energy or thermal conductivity was compared.", "properties": {"density": {"bar": "met", "least_change_taken_as_resolved": "12%"}, "Young's modulus": {"bar": "missed, with an error in a change of 21% (23% among films), against a bar of 11% and 64% for predicting no change", "least_change_taken_as_resolved": "26%"}, "refractive index": {"bar": "missed, with an error in a change of 4.1% among films, against a bar of 3.5% and 19% for predicting no change", "least_change_taken_as_resolved": "7%"}, "dielectric constant κ": {"bar": "missed, with an error in a change of 37% (45% among films), against a bar of 15% and 90% for predicting no change", "least_change_taken_as_resolved": "57%"}, "Tauc gap": {"bar": "missed, with an error in a change of 23%, against a bar of 9% and 39% for predicting no change", "least_change_taken_as_resolved": "26%"}, "mean bond length": {"bar": "missed, with an error in a change of 2.7% among films, against a bar of 2% and 22% for predicting no change", "least_change_taken_as_resolved": "4%"}, "mean coordination number": {"bar": "missed, with an error in a change of 13% (15% among films), against a bar of 10% and 69% for predicting no change", "least_change_taken_as_resolved": "17%"}}}, "known_limit": "In the comparison with measurements, five of nine films with much La or Zr had a calculated κ of 1.6 to 1.8 times the measured one, though two of LaLuO₃ had a third too little. So a rise in κ that comes from adding either may not be real.", "atoms_in_the_cell": {"Hf": 20, "O": 68, "Zr": 14}, "density_g_per_cm3": 7.793, "youngs_modulus_gpa": 158.491, "mean_coordination": 6.559, "mean_bond_length_angstrom": 2.119, "formation_energy_ev_per_atom": -3.687, "bulk_modulus_gpa": 149.242, "shear_modulus_gpa": 59.898, "failures": [], "structure_from_the_learned_potential": {"cubic_cell_side_angstrom": 10.847, "positions_angstrom": {"Hf": [[1.094, 7.478, 4.631], [10.515, 3.733, 10.268], [6.043, 2.223, 6.897], [10.811, 7.312, 1.592], [8.425, 4.285, 7.597], [2.874, 4.391, 10.607], [3.181, 2.155, 2.592], [4.742, 7.722, 5.071], [7.207, 9.666, 6.116], [3.956, 0.996, 10.25], [7.687, 1.246, 0.813], [4.131, 6.553, 8.067], [8.814, 1.234, 8.586], [9.213, 9.854, 3.266], [4.203, 10.428, 7.476], [6.171, 4.076, 10.102], [1.091, 1.574, 8.301], [8.563, 6.767, 4.808], [6.783, 6.97, 2.088], [8.5, 6.312, 10.168]], "O": [[10.314, 6.343, 3.822], [0.513, 7.237, 6.549], [4.922, 1.348, 8.423], [8.249, 2.113, 6.703], [10.332, 7.361, 10.43], [4.207, 3.982, 3.519], [3.703, 6.09, 0.853], [6.745, 3.036, 0.94], [10.364, 0.563, 3.911], [4.018, 8.352, 6.855], [4.43, 4.846, 9.248], [9.285, 8.673, 5.272], [4.908, 1.242, 2.703], [7.521, 5.308, 3.518], [4.186, 9.767, 9.749], [5.271, 6.433, 3.392], [8.856, 6.412, 1.4], [5.483, 9.348, 4.182], [2.464, 0.986, 0.891], [0.128, 0.581, 6.702], [6.64, 5.612, 0.615], [1.813, 2.72, 4.066], [0.319, 8.715, 3.07], [10.555, 0.301, 9.218], [5.829, 8.431, 1.071], [8.961, 5.539, 6.237], [4.459, 3.12, 6.017], [7.968, 10.808, 4.62], [5.824, 0.344, 6.212], [6.155, 9.522, 7.931], [1.667, 2.626, 6.688], [2.631, 7.327, 9.215], [6.634, 4.245, 6.628], [3.639, 9.512, 1.646], [2.603, 0.42, 8.733], [2.346, 0.336, 3.339], [9.284, 1.952, 10.668], [8.693, 10.213, 7.427], [1.092, 5.275, 10.264], [10.381, 4.012, 1.564], [10.068, 2.896, 8.384], [1.641, 8.363, 0.708], [1.346, 6.133, 2.289], [1.171, 9.445, 5.339], [5.187, 7.476, 9.522], [2.322, 5.402, 7.599], [7.142, 2.688, 8.851], [6.799, 7.642, 5.697], [8.594, 4.319, 10.648], [7.987, 10.748, 9.975], [0.149, 8.682, 8.556], [1.886, 5.328, 4.606], [1.577, 2.837, 9.843], [10.183, 9.757, 1.148], [5.756, 0.332, 0.266], [3.088, 0.303, 6.058], [4.473, 5.814, 5.997], [8.003, 8.244, 9.912], [9.925, 3.515, 4.411], [4.344, 2.911, 10.826], [9.871, 5.429, 8.8], [8.473, 2.209, 2.509], [7.604, 10.5, 2.066], [3.016, 7.537, 3.977], [2.391, 3.896, 1.727], [8.069, 8.084, 3.133], [7.214, 5.425, 8.827], [6.76, 2.686, 4.604]], "Zr": [[8.678, 1.922, 4.558], [9.752, 9.427, 10.057], [10.577, 9.4, 6.732], [0.518, 4.282, 3.342], [6.286, 9.376, 9.885], [1.682, 10.119, 1.785], [1.45, 0.846, 5.127], [2.754, 4.159, 6.053], [3.654, 8.057, 0.066], [0.771, 6.669, 8.575], [5.833, 4.431, 4.747], [8.295, 4.143, 1.844], [3.323, 5.705, 2.814], [5.475, 10.247, 2.411]]}}, "structure_relaxed_by_dft": {"cubic_cell_side_angstrom": 10.814, "positions_angstrom": {"Hf": [[1.093, 7.46, 4.606], [10.472, 3.71, 10.256], [6.009, 2.212, 6.892], [10.762, 7.282, 1.585], [8.411, 4.251, 7.571], [2.857, 4.393, 10.564], [3.196, 2.174, 2.585], [4.725, 7.694, 5.053], [7.176, 9.622, 6.084], [3.942, 1.001, 10.228], [7.666, 1.226, 0.806], [4.112, 6.532, 8.041], [8.785, 1.218, 8.546], [9.188, 9.818, 3.24], [4.179, 10.39, 7.464], [6.151, 4.059, 10.082], [1.078, 1.574, 8.281], [8.54, 6.733, 4.793], [6.769, 6.94, 2.074], [8.466, 6.287, 10.12]], "O": [[10.29, 6.314, 3.794], [0.505, 7.206, 6.518], [4.893, 1.366, 8.412], [8.226, 2.113, 6.678], [10.29, 7.336, 10.393], [4.205, 3.966, 3.503], [3.688, 6.078, 0.84], [6.733, 3.016, 0.947], [10.353, 0.552, 3.899], [3.998, 8.327, 6.836], [4.411, 4.82, 9.209], [9.249, 8.635, 5.256], [4.917, 1.248, 2.698], [7.5, 5.307, 3.509], [4.167, 9.743, 9.724], [5.259, 6.42, 3.384], [8.816, 6.38, 1.385], [5.498, 9.328, 4.207], [2.453, 1.005, 0.89], [0.107, 0.592, 6.682], [6.598, 5.595, 0.603], [1.828, 2.744, 4.075], [0.306, 8.689, 3.057], [10.53, 0.293, 9.189], [5.804, 8.405, 1.07], [8.956, 5.498, 6.209], [4.445, 3.102, 5.99], [7.947, 10.774, 4.6], [5.809, 0.344, 6.205], [6.136, 9.487, 7.899], [1.668, 2.607, 6.667], [2.616, 7.301, 9.198], [6.608, 4.217, 6.618], [3.616, 9.493, 1.656], [2.596, 0.418, 8.71], [2.354, 0.371, 3.328], [9.272, 1.937, 10.636], [8.667, 10.175, 7.4], [1.066, 5.271, 10.27], [10.349, 3.993, 1.559], [10.042, 2.878, 8.357], [1.609, 8.366, 0.702], [1.357, 6.145, 2.281], [1.172, 9.421, 5.317], [5.166, 7.451, 9.488], [2.301, 5.367, 7.59], [7.128, 2.663, 8.834], [6.781, 7.585, 5.675], [8.556, 4.3, 10.626], [7.962, 10.709, 9.934], [0.166, 8.653, 8.525], [1.889, 5.339, 4.591], [1.576, 2.84, 9.815], [10.127, 9.749, 1.151], [5.734, 0.333, 0.269], [3.085, 0.295, 6.038], [4.454, 5.795, 5.987], [7.978, 8.214, 9.865], [9.887, 3.514, 4.364], [4.325, 2.916, 0.022], [9.833, 5.4, 8.769], [8.468, 2.163, 2.492], [7.567, 10.447, 2.054], [3.017, 7.534, 3.954], [2.371, 3.902, 1.729], [8.067, 8.056, 3.108], [7.184, 5.388, 8.794], [6.76, 2.696, 4.557]], "Zr": [[8.662, 1.907, 4.55], [9.73, 9.394, 10.02], [10.544, 9.37, 6.705], [0.534, 4.282, 3.323], [6.266, 9.337, 9.855], [1.65, 10.116, 1.792], [1.448, 0.857, 5.114], [2.744, 4.141, 6.021], [3.63, 8.046, 0.071], [0.764, 6.638, 8.551], [5.825, 4.415, 4.738], [8.27, 4.108, 1.859], [3.321, 5.697, 2.797], [5.454, 10.216, 2.417]]}}, "run_times": ["melt and quench on the learned potential PET-MAD-S 1.6 (with VASP's single points, to correct its pressure), 5 runs (99 to 102 atoms): 4,245 to 8,058 s each on 4 vCPUs (AMD EPYC, Intel Xeon).", "r²SCAN+rVV10 relaxation in VASP, 6 runs (99 to 102 atoms): 340 to 834 s each on 16 vCPUs (AMD EPYC, Intel Xeon).", "r²SCAN response to a field in VASP, 4 runs (102 atoms): 1,096 to 2,165 s each on 16 vCPUs (AMD EPYC, Intel Xeon).", "r²SCAN+rVV10 force constants in VASP, 4 runs (102 atoms): 559 to 1,172 s each on 16 vCPUs (AMD EPYC, Intel Xeon).", "r²SCAN+rVV10 elastic constants in VASP, 6 runs (99 to 102 atoms): 813 to 1,940 s each on 16 vCPUs (AMD EPYC, Intel Xeon).", "HSE06 levels in VASP, 4 runs (102 atoms): 239 to 443 s each on 16 vCPUs (AMD EPYC).", "r²SCAN optical spectrum in VASP, 4 runs (102 atoms): 602 to 959 s each on 16 vCPUs (AMD EPYC, Intel Xeon).", "melt and quench on the learned potential PET-MAD-S 1.6 (102 atoms): 8,757 s on 4 vCPUs (AMD EPYC)."]}